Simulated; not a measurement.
{"formula": "AgAuTeSe3", "space_group": "P2_1/m", "property": "electronic permittivity and Born charges", "method": {"name": "HSE06 perturbation theory, with the ions held, on the structure from r²SCAN+rVV10", "program": "dft", "known_error": "In our tests of HSE06 on 19 crystals without moments, the electronic permittivity was typically 2% from the measured one, and at worst 35% too low."}, "notes": ["HSE06, or a U, can also open a gap in a crystal that is really a metal, and an insulator's response then doesn't apply to it.", "The structure's stability wasn't tested in HSE06.", "The remaining notes are on the crystal's structure and ground state.", "The ground state's two gaps alone don't show whether spin–orbit coupling has inverted the bands.", "r²SCAN+rVV10 puts Cu's and Ag's filled d levels too high, so such a compound's gap is typically 0.6 to 1.1 eV too narrow, and can close."], "caution": "Some of these results are doubtful; see the notes after them.", "structure": {"cell": {"a": 4.437, "b": 7.856, "c": 8.646, "beta": 96.69}, "sites": [["Ag", "2e", 0.4893, 0.25, 0.6482], ["Au", "2a", 0, 0, 0], ["Te", "2e", 0.3828, 0.25, 0.9502], ["Se", "2e", 0.3977, 0.25, 0.35], ["Se", "4f", 0.0628, 0.0102, 0.2923]], "relaxed_in": "r²SCAN+rVV10", "starting_structure": "a calculated one, made by putting other elements into a structure from the Materials Project or the Crystallography Open Database and relaxing it with the learned potential PET-OMat"}, "values": {"electronic_permittivity": null, "refractive_index": null, "principal_refractive_indices": null, "birefringence": null, "reflectance_below_the_gap": null, "electronic_polarisability_Å3_per_formula_unit": null, "electronic_permittivity_tensor": null, "born_charges_e": null}, "ground_state": {"method": "r²SCAN+rVV10", "program": "dft", "energy_above_hull_meV_per_atom": 36, "magnetic_order": "none"}, "notes_on_the_results": {"notes": ["The numbers that follow are only as calculated, and are too unsure to count as results. The response to a field didn't converge with the k-points of our usual mesh, and no finer one was run.", "Electronic permittivity ε∞, with the ions held: 17.47 along b, and from 10.88 to 11.34 in the plane of a and c, with a mean of 13.23. Well below the gap and above the vibrations, the mean gives a refractive index of 3.637, and the birefringence is 0.882.", "Born charges in e, as means over directions: Ag +1.19 (principal values +0.54, +1.41 and +1.62), Au +0.18 (principal values −0.62, +0.12 and +1.05), Te −0.65 (principal values −1.88, −0.51 and +0.44), Se1 −0.24 (principal values −0.81, −0.28 and +0.37), Se2 −0.24 (principal values −1.74, −0.94 and +1.96).", "The crystal has no gap in r²SCAN+rVV10, and a separate run found one of 0.23 eV in HSE06. Band gap in HSE06, with spin–orbit coupling: 0.27 eV, against 0.23 eV without it. With it the least direct gap is 1.06 eV.", "Where the gap without exact exchange is narrow or closed, as it is here, HSE06's electronic permittivity can be far off."]}, "run_times": {"this_property": ["HSE06 single point (12 atoms, 45 k-points): 29 s on 16 vCPUs (AMD EPYC).", "HSE06 DFPT permittivity and Born charges with their ground state (12 atoms, 45 k-points): 17 min on 32 vCPUs (Intel Xeon).", "r²SCAN DFPT permittivity and Born charges with their ground state, stopped by an error (12 atoms, 45 k-points): 2.1 min on 16 vCPUs (AMD EPYC).", "Together these used 9.9 vCPU-hours."]}}